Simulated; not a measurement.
{"material": "amorphous SiO₂/largely crystalline HfO₂ with an oxide layer of 50% Ce and 50% Ga", "family": "dipole layers between amorphous silica and largely crystalline hafnia", "design": {"dopant": "Ce", "codopant": "Ga", "share": 50}, "added_cations_1e14_per_cm2": {"Ce": 3.63, "Ga": 3.63}, "method": "Learned potentials made this structure. NEP89 quenched the two films, and PET-MAD relaxed them, and then, with every mass set to 25 u, melted the middle of the stack at 5000 K, held it at 3200 K for 4.5 ps, cooled it to 1400 K in 9 ps and then to 100 K, and relaxed it. r²SCAN at 500 eV (PAW, Γ point, dipole correction) then relaxed it for up to 12 steps, towards 0.12 eV/Å. Atoms tagged 0 stayed where the potentials put them, and those tagged 2 moved as one body. The undoped stacks' and crystalline oxides' values were calculated beforehand in the DFT code, with the same PAW files. A threshold shift is the vacuum step of a blank, which is the same stack with a layer of HfO₂, less this stack's.", "check_against_measurements": "This method missed its check: for six elements, differences between mean shifts were 0.32 V off, where 0.25 was allowed and predicting no change gives 0.44. That supports a large change's direction, and not its size. The other quantities are unchecked. No measured shift was compared for Ce. No measured shift was compared for Ga.", "limits": "There is no silicon channel, gate metal or fixed charge, and the layer was put at the interface by hand. The potentials have no explicit long-range electrostatics. PET-MAD's energies favour large dipoles more than r²SCAN's do, so it probably exaggerates differences between layers. The slab's free faces can set its gap. The melt's height is fixed by an assumed volume for each oxide, which the added thickness mostly repeats.", "note": "This is one small glass. Its step scatters from glass to glass by 0.6 to 1.2 V, depending on the layer, so only the mean of many is a prediction. A state's shares are as the DFT code divides it among the atoms, and another division would give other shares.", "zero_of_the_shifts": "The blank only adds HfO₂ to HfO₂, which should shift nothing, yet its vacuum step lies 0.26 ± 0.05 V from that of the stack with no layer, for an unknown cause. So the zero of these shifts is unsure by about that much, and those from the blank were mostly more negative than the measured ones. This layer's mean shift is negative from the blank and positive from the stack with no layer, so the calculation doesn't show which way it moves a threshold.", "threshold_shift_of_all_cells_V": {"mean": -0.253, "standard_error": 0.059, "cells": 126, "mean_from_the_stack_with_no_layer": 0.024}, "r2SCAN": {"vacuum_step_hafnia_less_silica_eV": -1.877, "slab_gap_eV": 1.483, "highest_filled_state_shares": {"O": 0.95, "Si": 0.03, "Hf": 0.01, "Ce": 0.0, "Ga": 0.01}, "lowest_empty_state_shares": {"O": 0.04, "Si": 0.0, "Hf": 0.0, "Ce": 0.96, "Ga": 0.0}, "threshold_shift_V": 0.352, "largest_force_left_eV_per_angstrom": 0.765, "dopants": {"Ce": {"effective_coordination_number": 4.04, "oxygen_bond_angstrom": 2.111, "share_of_its_oxygens_on_Si": 0.24, "share_of_its_oxygens_on_Hf": 0.59}, "Ga": {"effective_coordination_number": 4.28, "oxygen_bond_angstrom": 1.887, "share_of_its_oxygens_on_Si": 0.73, "share_of_its_oxygens_on_Hf": 0.13}}, "Si_O_Si_bridges": 41, "oxygens_on_one_Si": 14, "O_O_bonds": 0}, "structure_from_the_learned_potentials": {"cell_angstrom": [10.5, 10.5, 29.0], "elements": "O Si Si O O O Si O O O O Si O Si Si O Si Si O O O Si Si O O O O O O O O O Si O O O Si Si O O O Si O O O O Si O Si O Si O O O O Si O O Si Si O O Si Si O O Si O Si O O O Hf O O Hf O O Hf O O O Hf Hf Hf O O Hf O O Hf O O Hf O O O Hf O O O O O O Hf Hf O O O O O O O O O O O Hf Hf O O O O O O Hf Hf O O Hf O O Hf Hf Hf O O O O Hf O Hf Hf Hf O O O Ce O O O Ga O Ce O O O O Ce Ga Ce O Ga O Ga O", "tags": "1101111001111010111110111011011110010100000000110000011001111100100100001221221122211221221112221111111221112112122212211121221222112222211112211111111111111111111111", "positions_angstrom": [[1.329, 2.432, 9.698], [1.992, 8.217, 9.364], [0.545, 3.571, 8.848], [9.817, 0.919, 10.467], [10.204, 4.373, 9.966], [0.045, 1.555, 14.728], [5.779, 2.712, 11.937], [4.433, 6.752, 5.261], [5.133, 9.379, 5.757], [8.515, 9.116, 10.58], [4.817, 5.371, 9.462], [8.773, 5.015, 10.34], [7.0, 9.887, 12.552], [8.955, 9.348, 6.897], [4.294, 8.916, 10.809], [5.259, 4.156, 5.317], [4.956, 7.777, 14.928], [7.867, 8.677, 12.042], [4.582, 6.655, 13.804], [5.468, 9.935, 10.431], [8.748, 5.114, 11.934], [8.358, 6.497, 8.151], [1.774, 9.36, 11.955], [5.499, 2.045, 10.397], [5.276, 1.657, 13.071], [4.256, 7.725, 7.698], [8.838, 6.502, 9.685], [1.59, 3.801, 14.256], [6.817, 6.023, 8.074], [7.416, 2.856, 12.299], [6.974, 7.223, 12.303], [5.531, 1.157, 18.155], [5.88, 0.686, 9.501], [9.848, 2.943, 7.873], [9.446, 10.3, 8.111], [4.726, 7.382, 10.9], [4.066, 5.213, 5.695], [0.69, 1.585, 10.959], [5.896, 3.523, 7.727], [5.955, 1.586, 5.801], [10.474, 4.151, 5.584], [6.244, 3.152, 6.181], [1.408, 8.662, 7.934], [2.59, 8.597, 5.693], [10.284, 9.016, 5.972], [8.441, 7.936, 7.471], [0.366, 2.845, 13.803], [0.446, 2.561, 12.218], [6.064, 0.06, 6.415], [7.864, 3.404, 5.994], [1.165, 8.214, 6.401], [2.559, 4.74, 5.247], [1.379, 4.453, 7.75], [7.477, 0.771, 9.398], [1.181, 8.999, 13.411], [1.242, 4.994, 6.198], [0.971, 6.608, 6.23], [2.475, 6.655, 9.247], [8.133, 4.09, 13.023], [8.83, 10.456, 9.648], [8.976, 8.213, 13.181], [7.384, 4.307, 9.805], [9.262, 3.897, 6.659], [3.867, 6.323, 8.488], [3.25, 9.189, 9.592], [5.434, 0.229, 7.915], [4.122, 8.143, 6.1], [1.135, 8.416, 10.747], [6.134, 4.733, 8.788], [9.126, 5.378, 7.301], [7.634, 10.082, 6.258], [3.843, 5.244, 7.294], [3.879, 2.432, 18.508], [5.59, 7.813, 21.936], [5.588, 0.037, 21.743], [2.176, 5.073, 19.619], [9.089, 7.813, 21.935], [7.341, 5.327, 23.698], [0.342, 7.698, 18.431], [7.242, 3.905, 19.868], [9.092, 0.036, 21.743], [0.339, 2.886, 23.748], [9.089, 4.034, 23.324], [9.12, 10.317, 19.564], [9.043, 5.031, 19.687], [3.838, 5.328, 23.698], [9.087, 2.562, 21.935], [7.191, 2.479, 18.321], [3.838, 8.136, 23.75], [7.339, 2.885, 23.753], [0.461, 2.613, 18.291], [0.361, 9.147, 19.863], [9.223, 6.204, 18.016], [9.091, 9.283, 23.326], [0.34, 8.135, 23.749], [0.34, 0.078, 23.7], [4.774, 9.372, 14.547], [3.829, 7.713, 18.271], [2.018, 8.938, 17.904], [7.831, 2.67, 16.336], [7.367, 6.406, 20.017], [7.338, 9.2, 19.719], [0.277, 1.217, 20.039], [0.338, 5.328, 23.698], [2.09, 4.033, 23.324], [9.149, 0.588, 15.801], [3.793, 6.462, 20.03], [5.264, 4.281, 12.003], [7.339, 0.076, 23.7], [3.832, 1.173, 20.112], [5.478, 8.94, 17.964], [9.091, 5.287, 21.74], [3.856, 3.878, 19.954], [2.09, 0.036, 21.743], [5.59, 5.287, 21.742], [5.59, 2.562, 21.937], [2.992, 0.893, 15.664], [5.59, 4.034, 23.325], [7.339, 6.698, 22.224], [2.369, 3.762, 17.911], [9.125, 6.638, 15.218], [0.35, 6.469, 20.066], [2.09, 2.562, 21.935], [2.09, 1.272, 18.202], [3.839, 2.886, 23.75], [3.839, 1.447, 22.226], [5.586, 5.062, 19.621], [7.34, 8.135, 23.752], [2.088, 5.287, 21.741], [2.09, 9.283, 23.325], [3.824, 7.601, 16.137], [3.781, 9.169, 19.767], [0.338, 6.697, 22.223], [5.59, 9.284, 23.326], [0.338, 1.447, 22.225], [2.089, 7.814, 21.933], [3.839, 0.077, 23.701], [2.034, 6.377, 18.021], [0.476, 3.947, 19.781], [2.059, 10.32, 19.61], [9.178, 8.84, 18.024], [7.338, 1.448, 22.226], [3.839, 6.698, 22.224], [5.58, 10.248, 19.594], [9.031, 3.517, 18.335], [10.341, 9.465, 15.667], [9.428, 3.677, 13.959], [2.384, 9.701, 15.438], [1.623, 0.41, 11.505], [0.259, 3.92, 16.548], [7.456, 1.192, 19.967], [5.274, 6.151, 12.152], [6.51, 7.526, 15.421], [7.278, 7.721, 17.987], [5.475, 6.371, 18.083], [3.391, 9.225, 12.133], [9.384, 1.006, 17.824], [7.308, 4.982, 14.104], [2.078, 5.191, 15.809], [7.665, 6.876, 14.076], [8.791, 4.556, 16.124], [5.523, 3.655, 18.028], [10.322, 8.012, 14.491], [1.203, 6.893, 15.256], [6.037, 0.169, 13.878], [7.408, 0.198, 15.144]]}, "structure_after_r2SCAN": {"cell_angstrom": [10.5, 10.5, 29.0], "elements": "O Si Si O O O Si O O O O Si O Si Si O Si Si O O O Si Si O O O O O O O O O Si O O O Si Si O O O Si O O O O Si O Si O Si O O O O Si O O Si Si O O Si Si O O Si O Si O O O Hf O O Hf O O Hf O O O Hf Hf Hf O O Hf O O Hf O O Hf O O O Hf O O O O O O Hf Hf O O O O O O O O O O O Hf Hf O O O O O O Hf Hf O O Hf O O Hf Hf Hf O O O O Hf O Hf Hf Hf O O O Ce O O O Ga O Ce O O O O Ce Ga Ce O Ga O Ga O", "tags": "1101111001111010111110111011011110010100000000110000011001111100100100001221221122211221221112221111111221112112122212211121221222112222211112211111111111111111111111", "positions_angstrom": [[1.365, 2.458, 9.681], [2.031, 8.25, 9.344], [0.545, 3.571, 8.848], [9.847, 0.937, 10.461], [10.209, 4.359, 9.97], [0.201, 1.511, 14.759], [5.792, 2.845, 11.895], [4.433, 6.752, 5.261], [5.133, 9.379, 5.757], [8.464, 9.185, 10.416], [4.808, 5.355, 9.46], [8.794, 5.036, 10.316], [7.274, 10.182, 12.496], [8.955, 9.348, 6.897], [4.351, 8.985, 10.724], [5.259, 4.156, 5.317], [4.917, 8.086, 14.724], [7.943, 8.867, 11.931], [4.559, 6.873, 13.683], [5.515, 10.044, 10.443], [8.813, 5.19, 11.903], [8.358, 6.497, 8.151], [1.858, 9.46, 11.871], [5.509, 2.153, 10.368], [5.286, 1.811, 13.044], [4.256, 7.725, 7.698], [8.863, 6.521, 9.671], [1.668, 3.72, 14.154], [6.817, 6.023, 8.074], [7.418, 2.976, 12.29], [6.953, 7.499, 12.233], [5.431, 1.822, 17.926], [5.902, 0.783, 9.473], [9.848, 2.943, 7.873], [9.446, 10.3, 8.111], [4.794, 7.451, 10.753], [4.066, 5.213, 5.695], [0.722, 1.612, 10.926], [5.896, 3.523, 7.727], [5.955, 1.586, 5.801], [10.474, 4.151, 5.584], [6.244, 3.152, 6.181], [1.408, 8.662, 7.934], [2.59, 8.597, 5.693], [10.284, 9.016, 5.972], [8.441, 7.936, 7.471], [0.366, 2.836, 13.797], [0.413, 2.517, 12.219], [6.064, 0.06, 6.415], [7.864, 3.404, 5.994], [1.165, 8.214, 6.401], [2.559, 4.74, 5.247], [1.379, 4.453, 7.75], [7.496, 0.919, 9.346], [1.255, 9.242, 13.345], [1.242, 4.994, 6.198], [0.971, 6.608, 6.23], [2.493, 6.681, 9.268], [8.175, 4.194, 12.993], [8.827, 10.559, 9.594], [9.122, 8.354, 12.95], [7.389, 4.332, 9.816], [9.262, 3.897, 6.659], [3.867, 6.323, 8.488], [3.282, 9.25, 9.534], [5.434, 0.229, 7.915], [4.122, 8.143, 6.1], [1.174, 8.498, 10.722], [6.134, 4.733, 8.788], [9.126, 5.378, 7.301], [7.634, 10.082, 6.258], [3.843, 5.244, 7.294], [3.773, 3.092, 18.258], [5.486, 8.514, 21.639], [5.485, 0.737, 21.446], [2.033, 5.786, 19.309], [8.986, 8.514, 21.638], [7.238, 6.028, 23.4], [0.254, 8.402, 17.936], [7.132, 4.632, 19.59], [8.988, 0.737, 21.446], [0.235, 3.587, 23.45], [8.986, 4.735, 23.027], [8.991, 11.006, 19.3], [8.972, 5.745, 19.394], [3.735, 6.028, 23.4], [8.984, 3.263, 21.638], [7.022, 3.188, 18.085], [3.735, 8.836, 23.452], [7.235, 3.586, 23.456], [0.328, 3.196, 18.065], [0.237, 9.817, 19.408], [9.105, 6.929, 17.735], [8.987, 9.984, 23.029], [0.236, 8.836, 23.452], [0.236, 0.779, 23.403], [4.883, 9.681, 14.314], [3.705, 8.354, 18.005], [2.042, 9.663, 17.589], [7.493, 3.431, 16.168], [7.257, 7.115, 19.711], [7.235, 9.859, 19.409], [0.174, 1.872, 19.793], [0.235, 6.029, 23.4], [1.986, 4.734, 23.027], [9.348, 0.424, 15.888], [3.664, 7.141, 19.736], [5.271, 4.414, 11.993], [7.236, 0.777, 23.403], [3.724, 1.819, 19.837], [5.332, 9.594, 17.662], [8.987, 5.988, 21.443], [3.708, 4.546, 19.714], [1.986, 0.737, 21.446], [5.486, 5.988, 21.444], [5.486, 3.263, 21.64], [3.349, 1.374, 15.69], [5.486, 4.735, 23.027], [7.235, 7.399, 21.927], [2.377, 4.484, 17.6], [9.082, 7.036, 15.088], [0.247, 7.172, 19.729], [1.986, 3.262, 21.638], [1.982, 1.951, 17.949], [3.736, 3.587, 23.453], [3.735, 2.148, 21.928], [5.435, 5.721, 19.355], [7.236, 8.836, 23.454], [1.985, 5.988, 21.444], [1.986, 9.984, 23.028], [3.703, 8.098, 15.849], [3.684, 9.81, 19.53], [0.235, 7.398, 21.926], [5.487, 9.984, 23.029], [0.234, 2.148, 21.927], [1.985, 8.514, 21.636], [3.736, 0.778, 23.404], [1.887, 7.081, 17.687], [0.386, 4.622, 19.486], [1.974, 10.972, 19.328], [8.988, 9.66, 17.574], [7.235, 2.148, 21.929], [3.735, 7.399, 21.926], [5.457, 10.889, 19.318], [8.934, 4.164, 18.101], [10.666, 9.284, 15.735], [9.433, 3.685, 13.946], [2.587, 10.299, 15.187], [1.755, 0.5, 11.41], [0.274, 4.265, 16.296], [7.386, 1.868, 19.698], [5.277, 6.275, 12.06], [6.453, 7.79, 15.264], [7.126, 8.336, 17.716], [5.345, 7.026, 17.815], [3.456, 9.244, 12.066], [9.392, 1.649, 17.546], [7.377, 5.22, 13.978], [2.191, 5.316, 15.466], [7.652, 7.127, 13.934], [8.804, 5.006, 15.918], [5.356, 4.339, 17.788], [10.464, 8.12, 14.238], [1.122, 6.669, 14.556], [6.226, 0.404, 13.786], [7.605, 0.399, 15.094]]}, "run_times": ["melt and quench of 2 cells with the learned potential PET-MAD, 64 runs (166 atoms): 2,570 to 5,156 s each on 4 vCPUs (AMD EPYC, Intel Xeon).", "r²SCAN relaxation, 128 runs (166 atoms): 388 to 4,850 s each on 16 vCPUs (AMD EPYC, Intel Xeon).", "HSE06 single point, 4 runs (166 atoms): 879 to 1,239 s each on 16 vCPUs (AMD EPYC, Intel Xeon)."]}